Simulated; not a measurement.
{"formula": "SrAl2GeO6", "space_group": "C2/c", "property": "Seebeck coefficient against doping and temperature", "of": {"carriers": "holes"}, "method": {"name": "Boltzmann equation at a constant relaxation time, on r²SCAN's bands with spin–orbit coupling", "program": "The DFT code and BoltzTraP2 26.3.1", "known_error": "In our only tests with gaps over 1 eV in r²SCAN, on three oxides and TiCoSb, whose gaps reach 2.2 eV, it fell short of all 14 measured coefficients, typically by a third."}, "notes": ["BoltzTraP2 interpolated the bands from 156 k-points that symmetry leaves distinct, and misses further points near the edges by about 1 meV.", "Each mass is that of one parabolic band with as many holes and the same conductivity or Seebeck coefficient.", "The values without an axis are for grains of all orientations side by side. In so low a symmetry the axes are the conductivity's principal ones, which are found anew at each doping and temperature.", "While one sign of carrier conducts, the coefficient depends on how the relaxation time changes with energy, and not on its length. The second set of values has scattering in proportion to the density of states, which in doped crystals missed measurements by more, nearly always falling short, and sometimes had the wrong sign.", "Doping only moves the Fermi level in the static crystal's bands, which is crude at 10²¹ per cm³. Phonon drag and polarons are left out, and whether the crystal can be so doped or so heated isn't calculated.", "The remaining notes are on the crystal's structure and ground state.", "The gap in r²SCAN is typically 20 to 30% too narrow, by our tests."], "caution": "Some of these results are doubtful; see the notes after them.", "values": {"net_doping_per_cm3": [1e+18, 1e+19, 1e+20, 1e+21], "seebeck_coefficient_microvolt_per_K": {"300 K": [596, 399, 209, 71], "600 K": [699, 501, 306, 135], "900 K": [761, 562, 366, 180]}, "seebeck_coefficient_with_scattering_by_density_of_states_microvolt_per_K": {"300 K": [536, 339, 153, -1], "600 K": [628, 429, 234, 57], "900 K": [688, 489, 292, 106]}, "seebeck_coefficient_by_axis_microvolt_per_K": {"best conducting": {"300 K": [597, 399, 210, 74], "600 K": [700, 502, 308, 141], "900 K": [764, 566, 370, 187]}, "second": {"300 K": [599, 401, 212, 74], "600 K": [702, 504, 309, 137], "900 K": [760, 562, 365, 178]}, "third": {"300 K": [592, 394, 204, 59], "600 K": [693, 495, 299, 118], "900 K": [755, 557, 359, 172]}}, "conductivity_over_relaxation_time_1e18_per_ohm_m_s": {"300 K": [0.012, 0.12, 1.1, 8.0], "600 K": [0.0082, 0.082, 0.79, 6.1], "900 K": [0.0057, 0.057, 0.56, 4.7]}, "conductivity_over_relaxation_time_by_axis_1e18_per_ohm_m_s": {"best conducting": {"300 K": [0.015, 0.15, 1.4, 10], "600 K": [0.01, 0.1, 0.99, 7.8], "900 K": [0.0072, 0.071, 0.7, 6.0]}, "second": {"300 K": [0.013, 0.13, 1.3, 9.3], "600 K": [0.0095, 0.094, 0.92, 7.1], "900 K": [0.0066, 0.066, 0.65, 5.5]}, "third": {"300 K": [0.0075, 0.075, 0.72, 4.6], "600 K": [0.005, 0.05, 0.48, 3.4], "900 K": [0.0034, 0.034, 0.33, 2.6]}}, "fermi_level_below_the_valence_band_top_eV": {"300 K": [-0.12, -0.06, 0.01, 0.13], "600 K": [-0.3, -0.18, -0.06, 0.09], "900 K": [-0.52, -0.34, -0.16, 0.04]}, "conductivity_mass_in_electron_masses": {"300 K": [2.4, 2.4, 2.5, 3.5], "600 K": [3.4, 3.4, 3.5, 4.6], "900 K": [4.9, 4.9, 5.0, 6.0]}, "seebeck_mass_in_electron_masses": {"300 K": [2.2, 2.2, 2.2, 2.5], "600 K": [2.5, 2.5, 2.5, 2.6], "900 K": [2.6, 2.6, 2.7, 2.7]}, "highest_power_factor_over_relaxation_time_1e10_W_per_m_K2_s": {"300 K": 5.5, "600 K": 12, "900 K": 15}, "doping_at_that_power_factor_per_cm3": {"300 K": 2e+20, "600 K": 6e+20, "900 K": 1e+21}, "seebeck_coefficient_at_that_power_factor_microvolt_per_K": {"300 K": 148, "600 K": 165, "900 K": 180}, "gap_of_these_bands_eV": 4.49}, "structure": {"cell": {"a": 9.625, "b": 10.931, "c": 5.618, "beta": 110.07}, "sites": [["Sr", "4e", 0, 0.1542, 0.25], ["Al", "8f", 0.2362, 0.08, 0.8419], ["Ge", "4e", 0, 0.6947, 0.25], ["O", "8f", 0.0779, 0.3739, 0.0439], ["O", "8f", 0.1354, 0.2117, 0.698], ["O", "8f", 0.179, 0.0229, 0.0849]], "relaxed_in": "r²SCAN", "starting_structure": "a calculated one from the Alexandria database"}, "ground_state": {"method": "r²SCAN", "program": "dft", "energy_above_hull_meV_per_atom": 60, "magnetic_order": "none"}, "notes_on_the_results": {"notes": ["The bands have a gap of 4.49 eV, against a gap of 4.49 eV without spin–orbit coupling.", "Within 0.3 eV of their top, the valence bands have maxima at the zone-boundary point k = (0, 1, 0) (one valley). Here k is in the reciprocal axes of the conventional cell. Valleys with a barrier of under 15 meV between them count as one.", "The highest power factor is sought among the dopings of 10¹⁷ to 10²¹ per cm³ that give the coefficient the carriers' own sign, and leave the Fermi level within 0.5 eV of the gap. At 900 K it is still rising at one of those limits."]}, "run_times": {"this_property": ["r²SCAN+SOC single point with band energies, 3 runs (20 atoms, 36 k-points): from 33 s (bands at 42 k-points) to 80 s (bands at 108 k-points) on 16 vCPUs (Intel Xeon), summing to 2.6 min.", "BoltzTraP2, band interpolation and Boltzmann transport (20 atoms, 14 bands, 156 irreducible k-points): 6 s on 4 vCPUs (AMD EPYC).", "BoltzTraP2, band interpolation and search for valleys (20 atoms, 14 bands, 156 irreducible k-points): 3 s on 4 vCPUs (AMD EPYC).", "Together these used 42 vCPU-minutes."]}}